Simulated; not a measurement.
{"material": "LaZn₅ on 4H-SiC(0001)", "family": "contacts to silicon carbide", "design": {"semiconductor": "4H-SiC", "face": "(0001)", "contact": "LaZn5"}, "name": "LaZn₅ on 4H-SiC(0001)", "semiconductor": "4H-SiC", "semiconductor_face": "(0001)", "contact": "LaZn5", "contact_structure": "relaxed from COD 2233312", "contact_space_group": "P6/mmm", "spin": "none, so any magnetic order is left out", "terminating_element": null, "segregated_element": null, "method": "Periodic cells of alternating semiconductor and contact, each with two interfaces and its own orientation of the contact, which takes the strain. The learned potential PET-MAD chose each cell's endings and arrangement. Our DFT code then relaxed all but the semiconductor's middle in r²SCAN (PAW, 480 eV). A barrier joins r²SCAN's Fermi level to the bulk's HSE06 band edges through the electrostatic potential in that middle, with spin–orbit coupling in the valence edge. It is the named face's, and the interface energy is the mean of that face's and the opposite one's. The interface energy is against the bulk semiconductor and the strained contact, whose strain energy is the learned potential's, at the chemical potentials given, which are in the middle of any range that is left free, and against the pure element for any added atoms. That with no reservoir has each cell at the potentials that favour it least, of those that the two crystals allow. A relaxation has settled once its forces are under 0.12 eV/Å and the next step promises under 0.03 eV, or once they are under 0.35 eV/Å and two steps have gained under 0.03 eV.", "check_against_measurements": {"summary": "This method failed its comparison with measurements on such contacts. Against 8 published barriers of cleanly laid or reacted contacts on bare 6H-SiC, it was 0.39 eV off (root mean square), and 0.18 eV too high on average. Seven more, on oxygen-covered 3C-SiC, were 0.71 eV too low. Over all 15, the difference between two contacts was 0.51 eV off, which is worse than the 0.41 eV of predicting none, and had the right sign in only 12 of 23 pairs that differ by 0.2 eV or more. Most compounds, and interface energies, are unchecked. The calculated gaps are 0.11 to 0.14 eV under the measured ones in Hara's thesis (Kyoto University). So these values are this method's, and aren't known to be a real contact's.", "properties": {}}, "notes": ["on this polar face the barrier is rough, as the potential's slope in the semiconductor's middle is followed in a straight line to the face", "every interface is clean and at 0 K; the search lets the outer 3 to 4 Å of each crystal mix, which for a reactive metal can take up most or all of the contact, as that may be only 11 Å thick", "the search is short and can miss the lowest arrangement, and the barriers have no image lowering or band bending", "the k-mesh is shifted to leave out the zone's centre, so states at a band's very edge aren't sampled; a negative barrier means that the Fermi level lies in the band, and its size is rough", "VASP supplied the band edges' small steps from the k-mesh to the true extrema, and the spin–orbit shift", "the search could add or remove outer atoms, so the element that meets the contact needn't be the one that usually ends this face"], "electron_barrier_eV": 1.14, "hole_barrier_eV": 2.0, "hse06_band_gap_eV": 3.14, "interface_energy_J_per_m2": 1.72, "interface_energy_with_no_reservoir_J_per_m2": 1.98, "values_are": "means over the cells", "cells_without_a_result": 0, "barrier_standard_error_eV": 0.19, "barrier_standard_error_is": "from the 0.27 eV by which such a contact's cells usually scatter", "chemical_potentials_against_the_elements_eV": {"Si": -0.36, "C": -0.36, "La": -1.05, "Zn": -0.21}, "cells": [{"contact_face": "(10-10)", "contact_strains_percent": [-1.8, -2.4], "area_angstrom2": 65.5, "formula": "C72La12Si72Zn48", "electron_barrier_eV": 1.26, "hole_barrier_eV": 1.87, "interface_energy_J_per_m2": 1.66, "rough_electron_barrier_at_the_opposite_face_eV": 1.97, "k_mesh": [6, 2, 1], "largest_force_eV_per_angstrom": 0.074, "relaxation_settled": true, "thickest_mixed_layer_angstrom": 0.0, "contact_atoms": 60, "contact_atoms_over_3.6_angstrom_from_the_semiconductors": 48, "structure_from_the_learned_potential": {"lattice_angstrom": [[0.0, 5.327, 0.0], [-12.303, 0.0, 0.0], [0.503, 1.98, 39.675]], "species": ["Zn", "Zn", "Zn", "Zn", "Zn", "Zn", "Zn", "Zn", "Zn", "Zn", "Zn", "Zn", "La", "La", "Zn", "La", "Zn", "Zn", "C", "C", "C", "C", "C", "C", "C", "C", "Si", "Si", "Si", "Si", "Si", "Si", "Si", "Si", "C", "C", "C", "C", "C", "C", "C", "C", "Si", "Si", "Si", "Si", "Si", "Si", "Si", "Si", "C", "C", "C", "C", "C", "C", "C", "C", "Si", "Si", "Si", "Si", "Si", "Si", "Si", "Si", "C", "C", "C", "C", "C", "C", "C", "C", "Si", "Si", "Si", "Si", "Si", "Si", "Si", "Si", "C", "C", "C", "C", "C", "C", "C", "C", "Si", "Si", "Si", "Si", "Si", "Si", "Si", "Si", "C", "C", "C", "C", "C", "C", "C", "C", "Si", "Si", "Si", "Si", "Si", "Si", "Si", "Si", "C", "C", "C", "C", "C", "C", "C", "C", "Si", "Si", "Si", "Si", "Si", "Si", "Si", "Si", "C", "C", "C", "C", "C", "C", "C", "C", "Si", "Si", "Si", "Si", "Si", "Si", "Si", "Si", "C", "C", "C", "C", "C", "C", "C", "C", "Si", "Si", "Si", "Si", "Si", "Si", "Si", "Si", "Zn", "Zn", "Zn", "La", "La", "La", "Zn", "Zn", "Zn", "Zn", "Zn", "Zn", "Zn", "Zn", "Zn", "Zn", "Zn", "Zn", "La", "La", "La", "Zn", "Zn", "Zn", "Zn", "Zn", "Zn", "Zn", "Zn", "Zn", "Zn", "Zn", "Zn", "Zn", "Zn", "Zn", "La", "La", "La", "Zn", "Zn", "Zn"], "cartesian_positions_angstrom": [[-8.711, 0.979, -15.633], [-0.508, 0.98, -15.634], [-4.61, 0.995, -15.636], [-6.651, 2.342, -14.896], [-2.57, 2.343, -14.888], [-10.761, 2.328, -14.858], [-6.642, 4.978, -14.87], [-2.578, 4.98, -14.866], [-10.761, 5.025, -14.749], [-0.518, 3.701, -14.091], [-8.7, 3.697, -14.09], [-4.612, 3.615, -14.037], [-0.664, 1.051, -12.447], [-8.536, 1.046, -12.442], [-10.759, 3.46, -12.399], [-4.607, 0.952, -12.401], [-2.537, 3.681, -12.152], [-6.666, 3.678, -12.144], [-6.19, 5.277, -10.48], [-3.044, 5.277, -10.479], [-10.769, 2.705, -10.426], [-1.55, 2.673, -10.4], [-7.681, 2.671, -10.398], [-4.617, 2.594, -10.392], [-9.238, 0.036, -10.31], [-12.298, 0.036, -10.308], [-4.616, 4.366, -9.844], [-3.058, 1.751, -9.804], [-6.174, 1.75, -9.802], [-10.768, 4.491, -9.779], [-7.727, 4.441, -9.766], [-1.505, 4.443, -9.766], [-9.253, 1.819, -9.736], [-12.284, 1.819, -9.735], [-4.615, 4.428, -7.919], [-6.156, 1.749, -7.893], [-3.074, 1.751, -7.894], [-7.688, 4.437, -7.864], [-1.542, 4.436, -7.863], [-10.766, 4.444, -7.853], [-9.23, 1.798, -7.85], [-12.304, 1.799, -7.848], [-6.149, 3.538, -7.268], [-3.08, 3.539, -7.267], [-4.613, 0.869, -7.27], [-1.538, 0.883, -7.246], [-7.691, 0.884, -7.245], [-10.766, 0.891, -7.236], [-9.23, 3.568, -7.228], [-12.301, 3.569, -7.227], [-12.304, 3.556, -5.335], [-1.537, 0.888, -5.348], [-9.226, 3.556, -5.336], [-10.765, 0.892, -5.341], [-6.148, 3.546, -5.361], [-7.69, 0.887, -5.348], [-3.079, 3.546, -5.36], [-4.614, 0.881, -5.362], [-10.765, 4.442, -4.723], [-12.304, 1.778, -4.725], [-7.685, 4.438, -4.73], [-9.226, 1.778, -4.726], [-4.614, 4.435, -4.735], [-6.149, 1.772, -4.734], [-1.542, 4.438, -4.729], [-3.078, 1.772, -4.734], [-10.765, 4.44, -2.836], [-12.303, 1.776, -2.836], [-7.69, 4.44, -2.836], [-9.227, 1.776, -2.836], [-4.614, 4.44, -2.836], [-6.152, 1.776, -2.836], [-1.538, 4.44, -2.836], [-3.076, 1.776, -2.836], [-9.227, 5.327, -2.205], [-10.765, 2.664, -2.205], [-6.152, 5.327, -2.205], [-7.69, 2.664, -2.205], [-3.076, 5.327, -2.205], [-4.614, 2.664, -2.205], [0.0, 0.0, -2.205], [-1.538, 2.664, -2.205], [-9.227, 5.327, -0.312], [-10.765, 2.664, -0.312], [-6.152, 5.327, -0.312], [-7.69, 2.664, -0.312], [-3.076, 5.327, -0.312], [-4.614, 2.664, -0.312], [0.0, 0.0, -0.312], [-1.538, 2.664, -0.312], [-10.765, 4.44, 0.312], [-12.303, 1.776, 0.312], [-7.69, 4.44, 0.312], [-9.227, 1.776, 0.312], [-4.614, 4.44, 0.312], [-6.152, 1.776, 0.312], [-1.538, 4.44, 0.312], [-3.076, 1.776, 0.312], [-10.765, 4.44, 2.199], [-12.303, 1.776, 2.199], [-7.69, 4.44, 2.199], [-9.227, 1.776, 2.199], [-4.614, 4.44, 2.199], [-6.152, 1.776, 2.199], [-1.538, 4.44, 2.199], [-3.076, 1.776, 2.199], [-12.303, 3.552, 2.83], [-1.538, 0.888, 2.83], [-9.227, 3.552, 2.83], [-10.765, 0.888, 2.83], [-6.152, 3.552, 2.83], [-7.69, 0.888, 2.83], [-3.076, 3.552, 2.83], [-4.614, 0.888, 2.83], [-12.302, 3.554, 4.739], [-1.536, 0.889, 4.726], [-9.232, 3.553, 4.732], [-10.766, 0.888, 4.727], [-6.151, 3.557, 4.726], [-7.691, 0.888, 4.723], [-3.07, 3.554, 4.732], [-4.612, 0.888, 4.723], [-10.767, 4.448, 5.36], [-12.302, 1.771, 5.351], [-7.694, 4.442, 5.347], [-9.228, 1.773, 5.346], [-4.609, 4.441, 5.346], [-6.151, 1.778, 5.334], [-1.535, 4.448, 5.359], [-3.075, 1.773, 5.344], [-6.151, 1.777, 7.216], [-3.074, 1.77, 7.236], [-9.227, 1.769, 7.238], [-4.606, 4.44, 7.24], [-7.695, 4.44, 7.241], [-12.302, 1.767, 7.247], [-1.536, 4.455, 7.266], [-10.766, 4.455, 7.267], [-6.15, 5.333, 7.84], [-1.538, 2.669, 7.845], [-10.764, 2.67, 7.846], [-4.614, 2.655, 7.85], [-7.688, 2.655, 7.851], [-3.082, 5.334, 7.897], [-9.219, 5.332, 7.899], [-12.303, 5.329, 7.925], [-10.772, 2.68, 9.712], [-1.535, 2.68, 9.711], [-6.153, 5.327, 9.72], [-7.69, 2.632, 9.736], [-4.615, 2.633, 9.736], [-3.105, 5.332, 9.843], [-9.201, 5.332, 9.847], [-12.305, 5.323, 9.897], [-4.685, 4.379, 10.36], [-7.617, 4.378, 10.364], [-12.304, 1.841, 10.388], [-9.261, 1.83, 10.41], [-3.044, 1.83, 10.413], [-6.152, 1.758, 10.43], [-1.593, 4.396, 10.481], [-10.714, 4.396, 10.484], [-10.21, 2.958, 12.693], [-2.107, 2.964, 12.692], [-6.162, 3.053, 12.713], [-4.018, 0.352, 12.905], [-8.312, 0.344, 12.907], [-0.007, 0.2, 12.924], [-0.01, 2.889, 14.465], [-4.115, 3.009, 14.505], [-8.208, 3.002, 14.506], [-6.163, 4.334, 15.21], [-6.161, 1.646, 15.262], [-2.067, 1.632, 15.285], [-10.257, 1.631, 15.288], [-2.043, 4.286, 15.287], [-10.278, 4.283, 15.292], [-4.115, 0.291, 16.057], [-8.208, 0.294, 16.058], [-0.01, 0.314, 16.081], [-0.004, 2.976, 17.664], [-4.112, 2.962, 17.661], [-8.203, 2.965, 17.665], [-10.258, 0.298, 17.69], [-2.063, 0.298, 17.687], [-6.164, 0.308, 17.677], [-0.006, 0.309, 19.288], [-4.111, 0.298, 19.278], [-8.21, 0.302, 19.287], [-10.258, 1.639, 20.056], [-2.06, 1.639, 20.045], [-6.159, 1.638, 20.046], [-10.261, 4.299, 20.053], [-2.055, 4.3, 20.051], [-6.162, 4.299, 20.044], [-0.005, 2.963, 20.824], [-4.109, 2.973, 20.807], [-8.211, 2.966, 20.822], [0.001, 0.302, 22.444], [-4.104, 0.315, 22.434], [-8.209, 0.303, 22.443], [-10.259, 2.98, 22.431], [-2.062, 2.971, 22.408], [-6.157, 2.97, 22.406]]}, "structure_relaxed_in_r2scan": {"lattice_angstrom": [[0.0, 5.327, 0.0], [-12.303, 0.0, 0.0], [0.5, 1.989, 39.779]], "species": ["Zn", "Zn", "Zn", "Zn", "Zn", "Zn", "Zn", "Zn", "Zn", "Zn", "Zn", "Zn", "La", "La", "Zn", "La", "Zn", "Zn", "C", "C", "C", "C", "C", "C", "C", "C", "Si", "Si", "Si", "Si", "Si", "Si", "Si", "Si", "C", "C", "C", "C", "C", "C", "C", "C", "Si", "Si", "Si", "Si", "Si", "Si", "Si", "Si", "C", "C", "C", "C", "C", "C", "C", "C", "Si", "Si", "Si", "Si", "Si", "Si", "Si", "Si", "C", "C", "C", "C", "C", "C", "C", "C", "Si", "Si", "Si", "Si", "Si", "Si", "Si", "Si", "C", "C", "C", "C", "C", "C", "C", "C", "Si", "Si", "Si", "Si", "Si", "Si", "Si", "Si", "C", "C", "C", "C", "C", "C", "C", "C", "Si", "Si", "Si", "Si", "Si", "Si", "Si", "Si", "C", "C", "C", "C", "C", "C", "C", "C", "Si", "Si", "Si", "Si", "Si", "Si", "Si", "Si", "C", "C", "C", "C", "C", "C", "C", "C", "Si", "Si", "Si", "Si", "Si", "Si", "Si", "Si", "C", "C", "C", "C", "C", "C", "C", "C", "Si", "Si", "Si", "Si", "Si", "Si", "Si", "Si", "Zn", "Zn", "Zn", "La", "La", "La", "Zn", "Zn", "Zn", "Zn", "Zn", "Zn", "Zn", "Zn", "Zn", "Zn", "Zn", "Zn", "La", "La", "La", "Zn", "Zn", "Zn", "Zn", "Zn", "Zn", "Zn", "Zn", "Zn", "Zn", "Zn", "Zn", "Zn", "Zn", "Zn", "La", "La", "La", "Zn", "Zn", "Zn"], "cartesian_positions_angstrom": [[-8.71, 0.976, -15.621], [-0.512, 0.975, -15.62], [-4.61, 0.961, -15.591], [-6.649, 2.331, -14.93], [-2.571, 2.331, -14.939], [-10.765, 2.352, -14.907], [-6.651, 4.964, -14.88], [-2.57, 4.968, -14.871], [-10.762, 5.036, -14.787], [-0.512, 3.728, -14.08], [-8.709, 3.724, -14.085], [-4.609, 3.603, -14.075], [-0.651, 1.095, -12.426], [-8.572, 1.09, -12.428], [-10.758, 3.546, -12.372], [-4.61, 0.98, -12.346], [-2.541, 3.726, -12.164], [-6.674, 3.718, -12.158], [-6.183, 5.276, -10.487], [-3.044, 5.277, -10.486], [-10.766, 2.695, -10.43], [-1.555, 2.673, -10.417], [-7.671, 2.672, -10.418], [-4.614, 2.596, -10.38], [-9.237, 0.03, -10.321], [-12.293, 0.03, -10.32], [-4.614, 4.365, -9.831], [-3.054, 1.757, -9.78], [-6.172, 1.756, -9.78], [-10.766, 4.482, -9.776], [-7.725, 4.439, -9.764], [-1.503, 4.44, -9.764], [-9.254, 1.816, -9.728], [-12.277, 1.815, -9.726], [-4.614, 4.428, -7.914], [-6.156, 1.749, -7.882], [-3.072, 1.75, -7.882], [-7.688, 4.434, -7.868], [-1.539, 4.434, -7.867], [-10.765, 4.44, -7.858], [-9.226, 1.795, -7.851], [-12.305, 1.795, -7.849], [-6.152, 3.54, -7.264], [-3.076, 3.541, -7.264], [-4.614, 0.868, -7.261], [-1.538, 0.88, -7.242], [-7.69, 0.88, -7.241], [-10.765, 0.886, -7.239], [-9.23, 3.566, -7.229], [-12.3, 3.566, -7.228], [-12.305, 3.555, -5.336], [-1.538, 0.886, -5.346], [-9.226, 3.555, -5.337], [-10.765, 0.891, -5.344], [-6.148, 3.545, -5.358], [-7.69, 0.886, -5.345], [-3.08, 3.545, -5.358], [-4.614, 0.879, -5.357], [-10.765, 4.442, -4.722], [-12.304, 1.777, -4.724], [-7.686, 4.437, -4.727], [-9.226, 1.777, -4.724], [-4.614, 4.434, -4.731], [-6.149, 1.772, -4.731], [-1.542, 4.438, -4.727], [-3.078, 1.772, -4.731], [-10.765, 4.44, -2.836], [-12.303, 1.776, -2.836], [-7.69, 4.44, -2.836], [-9.227, 1.776, -2.836], [-4.614, 4.44, -2.836], [-6.152, 1.776, -2.836], [-1.538, 4.44, -2.836], [-3.076, 1.776, -2.836], [-9.227, 5.327, -2.205], [-10.765, 2.664, -2.205], [-6.152, 5.327, -2.205], [-7.69, 2.664, -2.205], [-3.076, 5.327, -2.205], [-4.614, 2.664, -2.205], [0.0, 0.0, -2.205], [-1.538, 2.664, -2.205], [-9.227, 5.327, -0.312], [-10.765, 2.664, -0.312], [-6.152, 5.327, -0.312], [-7.69, 2.664, -0.312], [-3.076, 5.327, -0.312], [-4.614, 2.664, -0.312], [0.0, 0.0, -0.312], [-1.538, 2.664, -0.312], [-10.765, 4.44, 0.312], [-12.303, 1.776, 0.312], [-7.69, 4.44, 0.312], [-9.227, 1.776, 0.312], [-4.614, 4.44, 0.312], [-6.152, 1.776, 0.312], [-1.538, 4.44, 0.312], [-3.076, 1.776, 0.312], [-10.765, 4.44, 2.199], [-12.303, 1.776, 2.199], [-7.69, 4.44, 2.199], [-9.227, 1.776, 2.199], [-4.614, 4.44, 2.199], [-6.152, 1.776, 2.199], [-1.538, 4.44, 2.199], [-3.076, 1.776, 2.199], [-12.303, 3.552, 2.83], [-1.538, 0.888, 2.83], [-9.227, 3.552, 2.83], [-10.765, 0.888, 2.83], [-6.152, 3.552, 2.83], [-7.69, 0.888, 2.83], [-3.076, 3.552, 2.83], [-4.614, 0.888, 2.83], [-12.303, 3.552, 4.743], [-1.537, 0.888, 4.724], [-9.233, 3.552, 4.732], [-10.766, 0.888, 4.724], [-6.152, 3.552, 4.724], [-7.691, 0.886, 4.721], [-3.071, 3.552, 4.732], [-4.612, 0.886, 4.721], [-10.766, 4.45, 5.36], [-12.303, 1.768, 5.349], [-7.693, 4.439, 5.344], [-9.228, 1.771, 5.342], [-4.61, 4.438, 5.344], [-6.152, 1.775, 5.334], [-1.537, 4.45, 5.36], [-3.075, 1.771, 5.342], [-6.151, 1.771, 7.213], [-3.073, 1.767, 7.231], [-9.229, 1.767, 7.231], [-4.61, 4.433, 7.234], [-7.692, 4.434, 7.234], [-12.303, 1.766, 7.242], [-1.539, 4.456, 7.269], [-10.764, 4.457, 7.27], [-6.151, 5.327, 7.837], [-1.536, 2.668, 7.841], [-10.766, 2.669, 7.84], [-4.613, 2.648, 7.845], [-7.689, 2.648, 7.844], [-3.094, 5.33, 7.896], [-9.209, 5.331, 7.897], [-12.303, 5.33, 7.929], [-10.776, 2.677, 9.702], [-1.526, 2.675, 9.704], [-6.151, 5.313, 9.712], [-7.693, 2.617, 9.73], [-4.609, 2.616, 9.731], [-3.115, 5.324, 9.846], [-9.187, 5.324, 9.848], [-12.304, 5.328, 9.909], [-4.697, 4.352, 10.38], [-7.603, 4.352, 10.381], [-12.301, 1.854, 10.417], [-9.276, 1.826, 10.395], [-3.026, 1.825, 10.398], [-6.152, 1.746, 10.428], [-1.599, 4.394, 10.464], [-10.705, 4.395, 10.465], [-10.225, 2.948, 12.665], [-2.099, 2.953, 12.67], [-6.158, 3.137, 12.609], [-4.02, 0.39, 12.866], [-8.307, 0.383, 12.861], [-0.007, 0.207, 12.88], [-0.009, 2.881, 14.5], [-4.139, 3.034, 14.49], [-8.185, 3.03, 14.495], [-6.164, 4.351, 15.232], [-6.162, 1.695, 15.296], [-2.061, 1.626, 15.254], [-10.26, 1.623, 15.257], [-2.052, 4.285, 15.25], [-10.268, 4.283, 15.252], [-4.121, 0.313, 16.031], [-8.203, 0.311, 16.032], [-0.009, 0.273, 16.058], [-0.003, 2.943, 17.688], [-4.099, 2.974, 17.658], [-8.23, 2.973, 17.679], [-10.259, 0.285, 17.7], [-2.058, 0.299, 17.696], [-6.165, 0.345, 17.703], [-0.005, 0.294, 19.339], [-4.108, 0.306, 19.317], [-8.217, 0.304, 19.34], [-10.264, 1.627, 20.115], [-2.055, 1.63, 20.087], [-6.162, 1.638, 20.078], [-10.261, 4.301, 20.092], [-2.06, 4.299, 20.082], [-6.16, 4.305, 20.086], [-0.009, 2.97, 20.839], [-4.107, 2.963, 20.81], [-8.211, 2.966, 20.833], [-0.012, 0.304, 22.516], [-4.108, 0.293, 22.486], [-8.206, 0.301, 22.511], [-10.261, 3.002, 22.479], [-2.066, 2.972, 22.455], [-6.152, 2.958, 22.454]]}}, {"contact_face": "(0001)", "contact_strains_percent": [-1.8, -1.8], "area_angstrom2": 24.6, "formula": "C27La4Si27Zn17", "electron_barrier_eV": 1.02, "hole_barrier_eV": 2.12, "interface_energy_J_per_m2": 1.78, "rough_electron_barrier_at_the_opposite_face_eV": 2.55, "k_mesh": [6, 6, 1], "largest_force_eV_per_angstrom": 0.106, "relaxation_settled": true, "thickest_mixed_layer_angstrom": 0.0, "contact_atoms": 21, "contact_atoms_over_3.6_angstrom_from_the_semiconductors": 15, "structure_from_the_learned_potential": {"lattice_angstrom": [[0.0, 5.327, 0.0], [-4.614, -2.664, 0.0], [2.532, 2.731, 37.962]], "species": ["Zn", "Zn", "Zn", "La", "Zn", "Zn", "C", "C", "C", "Si", "Si", "Si", "C", "C", "C", "Si", "Si", "Si", "C", "C", "C", "Si", "Si", "Si", "C", "C", "C", "Si", "Si", "Si", "C", "C", "C", "Si", "Si", "Si", "C", "C", "C", "Si", "Si", "Si", "C", "C", "C", "Si", "Si", "Si", "C", "C", "C", "Si", "Si", "Si", "C", "C", "C", "Si", "Si", "Si", "Zn", "Zn", "La", "Zn", "Zn", "Zn", "La", "Zn", "Zn", "Zn", "Zn", "Zn", "La", "Zn", "Zn"], "cartesian_positions_angstrom": [[-4.306, -1.064, -14.505], [-4.276, 1.556, -14.508], [-1.946, 0.263, -14.508], [-2.024, 2.948, -12.604], [-3.486, 0.233, -12.423], [-5.02, 2.906, -12.422], [-3.077, -0.014, -10.415], [-4.607, 2.664, -10.414], [-1.534, 2.657, -10.271], [-3.078, 1.76, -9.782], [-1.53, -0.884, -9.78], [-4.614, -0.892, -9.794], [-4.605, -0.896, -7.874], [-3.088, 1.768, -7.873], [-1.54, -0.877, -7.872], [-4.619, 0.881, -7.252], [-3.075, 3.548, -7.253], [-1.536, 0.893, -7.251], [-1.538, 0.889, -5.348], [-3.074, -1.778, -5.348], [-4.616, 0.887, -5.348], [-4.614, -0.889, -4.732], [-1.539, 4.439, -4.732], [-3.077, 1.775, -4.732], [-4.614, -0.888, -2.836], [-1.538, 4.44, -2.836], [-3.076, 1.776, -2.836], [-3.076, 0.0, -2.205], [0.0, 0.0, -2.205], [-1.538, 2.664, -2.205], [-3.076, 0.0, -0.312], [0.0, 0.0, -0.312], [-1.538, 2.664, -0.312], [-4.614, -0.888, 0.312], [-1.538, 4.44, 0.312], [-3.076, 1.776, 0.312], [-4.614, -0.888, 2.199], [-1.538, 4.44, 2.199], [-3.076, 1.776, 2.199], [-1.538, 0.888, 2.83], [-3.076, -1.776, 2.83], [-4.614, 0.888, 2.83], [-1.539, 0.89, 4.729], [-3.072, -1.774, 4.73], [-4.612, 0.886, 4.729], [-4.613, -0.893, 5.348], [-1.531, 4.444, 5.347], [-3.08, 1.779, 5.349], [-1.526, 4.447, 7.243], [-4.614, -0.896, 7.246], [-3.084, 1.781, 7.247], [-1.539, 2.669, 7.849], [-3.073, -0.003, 7.848], [-4.612, 2.666, 7.905], [-1.549, 2.673, 9.726], [-3.075, -0.01, 9.724], [-4.613, 2.667, 9.888], [-0.014, 1.848, 10.402], [-3.023, 1.729, 10.405], [-1.573, 4.421, 10.45], [-0.892, 2.882, 12.658], [-2.546, 0.429, 12.66], [-4.094, 2.95, 12.985], [-4.03, 0.31, 14.91], [-1.735, 1.658, 14.913], [-1.746, 4.303, 14.926], [-4.041, 2.978, 17.078], [-2.507, 0.316, 17.076], [-0.961, 2.972, 17.076], [-4.042, 0.313, 19.203], [-1.738, 1.646, 19.203], [-1.735, 4.309, 19.199], [-4.04, 2.976, 21.296], [-2.499, 0.307, 21.342], [-0.963, 2.974, 21.342]]}, "structure_relaxed_in_r2scan": {"lattice_angstrom": [[0.0, 5.327, 0.0], [-4.614, -2.664, 0.0], [2.239, 2.951, 37.975]], "species": ["Zn", "Zn", "Zn", "La", "Zn", "Zn", "C", "C", "C", "Si", "Si", "Si", "C", "C", "C", "Si", "Si", "Si", "C", "C", "C", "Si", "Si", "Si", "C", "C", "C", "Si", "Si", "Si", "C", "C", "C", "Si", "Si", "Si", "C", "C", "C", "Si", "Si", "Si", "C", "C", "C", "Si", "Si", "Si", "C", "C", "C", "Si", "Si", "Si", "C", "C", "C", "Si", "Si", "Si", "Zn", "Zn", "La", "Zn", "Zn", "Zn", "La", "Zn", "Zn", "Zn", "Zn", "Zn", "La", "Zn", "Zn"], "cartesian_positions_angstrom": [[-3.934, -1.265, -14.533], [-3.934, 1.4, -14.547], [-1.627, 0.074, -14.54], [-1.601, 2.722, -12.652], [-3.132, 0.046, -12.425], [-4.675, 2.72, -12.424], [-3.12, 0.028, -10.4], [-4.658, 2.689, -10.401], [-1.584, 2.692, -10.289], [-3.119, 1.801, -9.775], [-1.581, -0.861, -9.774], [-4.658, -0.862, -9.78], [-4.636, -0.875, -7.871], [-3.114, 1.788, -7.87], [-1.567, -0.86, -7.869], [-4.643, 0.903, -7.25], [-3.101, 3.567, -7.25], [-1.566, 0.906, -7.249], [-1.553, 0.899, -5.346], [-3.09, -1.767, -5.347], [-4.63, 0.896, -5.347], [-4.627, -0.88, -4.731], [-1.551, 4.448, -4.732], [-3.089, 1.784, -4.732], [-4.614, -0.888, -2.836], [-1.538, 4.44, -2.836], [-3.076, 1.776, -2.836], [-3.076, 0.0, -2.205], [0.0, 0.0, -2.205], [-1.538, 2.664, -2.205], [-3.076, 0.0, -0.312], [0.0, 0.0, -0.312], [-1.538, 2.664, -0.312], [-4.614, -0.888, 0.312], [-1.538, 4.44, 0.312], [-3.076, 1.776, 0.312], [-4.614, -0.888, 2.199], [-1.538, 4.44, 2.199], [-3.076, 1.776, 2.199], [-1.538, 0.888, 2.83], [-3.076, -1.776, 2.83], [-4.614, 0.888, 2.83], [-1.54, 0.884, 4.731], [-3.074, -1.779, 4.732], [-4.614, 0.881, 4.731], [-4.615, -0.898, 5.348], [-1.533, 4.437, 5.347], [-3.081, 1.772, 5.347], [-1.531, 4.435, 7.246], [-4.616, -0.905, 7.246], [-3.083, 1.768, 7.245], [-1.542, 2.657, 7.854], [-3.076, -0.015, 7.853], [-4.611, 2.654, 7.899], [-1.555, 2.654, 9.736], [-3.079, -0.031, 9.734], [-4.613, 2.65, 9.868], [-0.024, 1.823, 10.413], [-3.036, 1.707, 10.411], [-1.566, 4.409, 10.44], [-0.838, 2.892, 12.667], [-2.523, 0.492, 12.677], [-4.054, 2.985, 13.001], [-4.006, 0.345, 14.935], [-1.706, 1.7, 14.938], [-1.714, 4.351, 14.971], [-4.007, 3.024, 17.076], [-2.471, 0.37, 17.104], [-0.932, 3.004, 17.103], [-4.006, 0.361, 19.212], [-1.705, 1.69, 19.218], [-1.699, 4.353, 19.213], [-4.0, 3.019, 21.318], [-2.462, 0.37, 21.338], [-0.93, 3.008, 21.335]]}}], "notes_on_the_results": {"notes": ["the search could add or remove atoms at the chemical potentials given, as if from a reservoir, and the interface energy includes what that gained; had the two crystals been their only source, with pure elements left over, the same cells would give 1.98 J/m², or less if those elements reacted in turn"]}, "run_times": ["structure search with the learned potential PET-MAD, 2 runs (75 to 204 atoms): 410 to 699 s each on 16 vCPUs (AMD EPYC, Intel Xeon).", "r²SCAN relaxation in our DFT code, 2 runs (75 to 204 atoms): 189 to 376 s each on 16 vCPUs (Intel Xeon).", "r²SCAN single point in our DFT code (204 atoms): 1,151 s on 16 vCPUs (Intel Xeon).", "r²SCAN single point in our DFT code (75 atoms): 43 s on 16 vCPUs (AMD EPYC)."]}